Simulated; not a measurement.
{"formula": "Ni2TaGa", "space_group": "Fm-3m", "property": "relaxed structure and formation energy", "method": {"name": "r²SCAN", "program": "dft", "known_error": "On alloys and other crystals with few anions or none in our tests, it missed measured formation enthalpies by 0.05 eV per atom and volumes by 1.5% on average."}, "notes": ["A learned potential took the relaxation's first steps, and DFT finished it. No distortion of lower symmetry was looked for, except any that an order of spins or orbitals brings, so the crystal may be unstable against one.", "The values with spin–orbit coupling rest on a further run, with no atom moved. All the others leave it out.", "The hull is built from a list of measured and predicted phases of these elements, in the same method. Most of those were relaxed by a learned potential and then loosely by DFT, which in a few left the potential's cell as it was.", "In our tests the cohesive energies of 22 transition metals missed by 0.4 eV per atom on average, and a compound carries its elements' errors in proportion.", "The states at the Fermi level are averaged over about 0.1 eV.", "A real form can lie above another if it is made at high pressure or temperature. DFT can also misrank two forms, as r²SCAN puts rutile above anatase, and hcp Co above bcc."], "values": {"formation_energy_eV_per_atom": -0.368, "energy_above_hull_meV_per_atom": 37, "cohesive_energy_eV_per_atom": 5.39, "band_gap_eV": 0.0, "states_at_fermi_level_per_eV_per_atom": 0.48, "unenhanced_sommerfeld_coefficient_mJ_per_K2_per_mol_of_atoms": 1.12, "density_g_per_cm3": 11.77, "volume_Å3_per_atom": 12.98, "magnetic_order": "none", "formation_energy_with_spin_orbit_eV_per_atom": -0.367, "band_gap_with_spin_orbit_eV": 0.0, "states_at_fermi_level_with_spin_orbit_per_eV_per_atom": 0.49, "dimensions_of_bonding": 3, "is_polar": false, "nearest_neighbours_Å": {"Ni–Ga": 2.56, "Ni–Ta": 2.56}, "neighbours": {"Ni": "4 Ta at 2.56 Å, 4 Ga at 2.56 Å and 6 Ni at 2.96 Å", "Ta": "8 Ni at 2.56 Å and 6 Ga at 2.96 Å", "Ga": "8 Ni at 2.56 Å and 6 Ta at 2.96 Å"}, "lowest_mixture_of_other_formulas": [{"formula": "TaNiGa", "space_group": "F-43m", "share_of_atoms": 0.469, "formation_energy_eV_per_atom": -0.398, "structure_is_from": "Alexandria"}, {"formula": "TaNi3", "space_group": "I4/mmm", "share_of_atoms": 0.375, "formation_energy_eV_per_atom": -0.341, "structure_is_from": "the Materials Project"}, {"formula": "Ni2Ga3", "space_group": "P-3m1", "share_of_atoms": 0.156, "formation_energy_eV_per_atom": -0.426, "structure_is_from": "the Materials Project"}], "energy_above_that_mixture_meV_per_atom": 13}, "measured": ["Measured at an unlisted temperature: a = 5.933 Å (Kristallografiya 9, 737, 1964; COD 1522471). The relaxed volume is 0.6% smaller.", "Measured: volume 13.05 Å³/atom (diffraction)."], "structure": {"cell": {"a": 5.922}, "sites": [["Ni", "8c", 0.25, 0.25, 0.25], ["Ta", "4a", 0, 0, 0], ["Ga", "4b", 0.5, 0.5, 0.5]], "relaxed_in": "r²SCAN", "before_relaxation": {"source": "a measured one from the Crystallography Open Database", "space_group": "Fm-3m", "cell": {"a": 5.933}, "sites": [["Ni", "8c", 0.25, 0.25, 0.25], ["Ta", "4a", 0, 0, 0], ["Ga", "4b", 0.5, 0.5, 0.5]]}}, "notes_on_the_results": {"notes": ["The formation energy is relative to ferromagnetic fcc Ni, bcc Ta and α-Ga.", "The crystal lies 37 meV per atom above another structure of this formula, one from Alexandria in space group P6_3/mmc. That structure has a formation energy of −0.405 eV per atom and 13.3 Å³ per atom, and is listed with 8 atoms in its primitive cell. On its own mesh of k-points, that structure's gap is zero in r²SCAN (a full calculation may find another magnetic order).", "The relaxed crystal is itself among the listed phases, one from the Materials Project, and the Materials Project or the COD lists a sample in its space group.", "No lower state came from starting with parallel spins."]}, "run_times": {"relaxation_and_ground_state": ["r²SCAN single point, 4 runs (4 atoms): from 2 s (9×9×9 k-mesh, light settings) to 9 s (9×9×9 k-mesh, spin-polarised, light settings) on 4 vCPUs, summing to 22 s.", "r²SCAN relaxation, 2 runs (4 atoms, 4 steps): 10 s (9×9×9 k-mesh) and 27 s (16×16×16 k-mesh) on 4 vCPUs (AMD EPYC).", "r²SCAN single point with band energies (4 atoms, 1,024 k-points, bands at 145 k-points): 10 s on 4 vCPUs (AMD EPYC).", "r²SCAN single point with density of states (4 atoms, 14×14×14 k-mesh): 13 s on 4 vCPUs (AMD EPYC).", "r²SCAN+SOC single point with density of states (4 atoms, 14×14×14 k-mesh): 24 s on 16 vCPUs (AMD EPYC).", "Together these used 12 vCPU-minutes."]}}